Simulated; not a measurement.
{"formula": "RbLuZnSe3", "space_group": "Cmcm", "property": "relaxed structure and formation energy", "method": {"name": "r²SCAN+rVV10", "program": "dft"}, "notes": ["A learned potential took the relaxation's first steps, and DFT finished it. No distortion of lower symmetry was looked for, except any that an order of spins or orbitals brings, so the crystal may be unstable against one.", "The hull is built from a list of measured and predicted phases of these elements, in the same method. Most of those were relaxed by a learned potential and then loosely by DFT, which in a few left the potential's cell as it was.", "A label such as Se1 counts that element's sites, in the structure's order.", "The formation energy is relative to bcc Rb, hcp Lu (ferromagnetic in r²SCAN+rVV10, unlike the real metal; the moments lower that metal by about 25 meV per Lu atom), hcp Zn and trigonal Se.", "Our list of phases has no other structure of this formula, so none was compared.", "The gap in r²SCAN+rVV10 is typically 20 to 30% too narrow, by our tests."], "structure": {"cell": {"a": 4.053, "b": 15.032, "c": 10.696}, "sites": [["Rb", "4c", 0, 0.2561, 0.25], ["Lu", "4a", 0, 0, 0], ["Zn", "4c", 0, 0.54, 0.25], ["Se", "4c", 0, 0.9402, 0.25], ["Se", "8f", 0, 0.3768, 0.5565]], "relaxed_in": "r²SCAN+rVV10", "before_relaxation": {"source": "a calculated one, made by putting other elements into a structure from the Materials Project or the Crystallography Open Database and relaxing it with the learned potential PET-OMat", "space_group": "Cmcm", "cell": {"a": 4.113, "b": 15.593, "c": 10.829}, "sites": [["Rb", "4c", 0, 0.2538, 0.25], ["Lu", "4a", 0, 0, 0], ["Zn", "4c", 0, 0.5362, 0.25], ["Se", "4c", 0, 0.9394, 0.25], ["Se", "8f", 0, 0.3816, 0.5578]]}}, "values": {"formation_energy_eV_per_atom": -1.599, "energy_above_hull_meV_per_atom": 0, "cohesive_energy_eV_per_atom": 4.13, "band_gap_eV": 2.58, "gap_is_direct": false, "least_direct_gap_eV": 2.6, "density_g_per_cm3": 5.74, "volume_Å3_per_atom": 27.15, "magnetic_order": "none", "dimensions_of_bonding": 3, "is_polar": false, "nearest_neighbours_Å": {"Zn–Se": 2.42, "Lu–Se": 2.81, "Rb–Se": 3.43}, "neighbours": {"Rb": "8 Se (2 at 3.43, 4 at 3.52 and 2 at 3.75 Å)", "Lu": "6 Se (4 at 2.81 and 2 at 2.82 Å) [LuSe₆ octahedron]", "Zn": "4 Se (2 at 2.42 and 2 at 2.52 Å) [ZnSe₄ tetrahedron, angles 107 to 118°]", "Se1": "2 Zn at 2.52 Å (107° apart), 2 Lu at 2.82 Å and 2 Rb at 3.43 Å", "Se2": "1 Zn at 2.42 Å, 2 Lu at 2.81 Å and 3 Rb (2 at 3.52 and 1 at 3.75 Å)"}, "shortest_distances_of_other_pairs_Å": {"Lu–Zn": 3.41, "Rb–Zn": 3.83}, "lowest_mixture_of_other_formulas": [{"formula": "RbLuSe2", "space_group": "R-3m", "share_of_atoms": 0.667, "formation_energy_eV_per_atom": -1.97, "structure_is_from": "the Materials Project"}, {"formula": "ZnSe", "space_group": "F-43m", "share_of_atoms": 0.333, "formation_energy_eV_per_atom": -0.828, "structure_is_from": "the Materials Project"}], "energy_above_that_mixture_meV_per_atom": -10}, "notes_on_the_results": {"notes": ["Through its 6 Se, Lu shares edges with 2 Lu and 4 Zn, and corners with 2 Lu (Lu–Se–Lu 143°). Through its 4 Se, Zn shares edges with 4 Lu, and corners with 2 Zn (Zn–Se–Zn 107°). That count leaves out Rb.", "No moments survive from a start with parallel spins.", "The band gap is indirect, from Γ to the zone-boundary point k = (0, 1, 0). The least direct gap lies at Γ. Here k is in the reciprocal axes of the conventional cell."], "on_the_method": {"known_error": "On compounds with a large volume per atom in our tests, it missed measured formation enthalpies by 0.06 eV per atom and volumes by 1.7% on average. Its competing phases and elements may have used any of our builds. Put on one zero, their energies agreed within 0.13 meV per atom in nine of ten, but about one magnetic run in fifty ended in another state."}}, "run_times": {"relaxation_and_ground_state": ["r²SCAN+rVV10 single point, 2 runs (12 atoms): 23 s (120 k-points) and 26 s (48 k-points, spin-polarised) on 4 vCPUs (Intel Xeon).", "r²SCAN+rVV10 relaxation (12 atoms, 48 k-points, 5 steps): 27 s on 4 vCPUs (Intel Xeon 6975P-C).", "r²SCAN+rVV10 single point with band energies, 2 runs (12 atoms, 48 k-points): 33 s (bands at 52 k-points) and 40 s (bands at 8 k-points) on 4 vCPUs.", "Together these used 9.9 vCPU-minutes."]}}